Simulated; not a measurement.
{"title": "PH₃(g) → PH₂* + H*, at the two atoms of one dimer (bare Si and bare Si) on Si(001)-2×1", "sort": "dissociative adsorption", "process": "epitaxy on Si from the vapour, or its doping, pretreatment or contamination", "equation": "PH₃(g) → PH₂* + H*", "surface": "Si(001)-2×1: rows of dimers, eight to a cell. It is clean. The site is the two atoms of one dimer (Si and Si), which are bare. In the equation, * marks a group on the surface.", "molecules": ["phosphine"], "series": [{"series": "dissociative adsorption, as the reaction changes (crystal: Si; face: (001)-2×1; cover of the other sites: none; at the two atoms of one dimer (bare Si and bare Si))", "what_changes": "the reaction", "here": "PH₃(g) → PH₂* + H*"}, {"series": "dissociative adsorption, as the crystal changes (reaction: PH₃(g) → PH₂* + H*; face: (001)-2×1; cover of the other sites: none; site: the two atoms of one dimer)", "what_changes": "the crystal", "here": "Si, at the two atoms of one dimer (bare Si and bare Si)"}, {"series": "dissociative adsorption, as the crystal changes (reaction: PH₃(g) → PH₂* + H*; face: (001)-2×1; cover of the other sites: none; strain: that of growth on Si; at the two atoms of one dimer (bare Si and bare Si))", "what_changes": "the crystal", "here": "Si"}, {"series": "dissociative adsorption, as the face changes (reaction: PH₃(g) → PH₂* + H*; crystal: Si; cover of the other sites: none)", "what_changes": "the face", "here": "(001)-2×1, at the two atoms of one dimer (bare Si and bare Si)"}, {"series": "dissociative adsorption, as the cover of the other sites changes (reaction: PH₃(g) → PH₂* + H*; crystal: Si; face: (001)-2×1; at the two atoms of one dimer (bare Si and bare Si))", "what_changes": "the cover of the other sites", "here": "none"}, {"series": "dissociative adsorption, as the site changes (reaction: PH₃(g) → PH₂* + H*; crystal: Si; face: (001)-2×1; cover of the other sites: none)", "what_changes": "the site", "here": "at the two atoms of one dimer (bare Si and bare Si)"}, {"series": "dissociative adsorption, as the site's atoms change (reaction: PH₃(g) → PH₂* + H*; crystal: Si; face: (001)-2×1; cover of the other sites: none; site: the two atoms of one dimer)", "what_changes": "the site's atoms", "here": "at the two atoms of one dimer (bare Si and bare Si)"}, {"series": "dissociative adsorption, as the strain changes (reaction: PH₃(g) → PH₂* + H*; crystal: Si; face: (001)-2×1; cover of the other sites: none; at the two atoms of one dimer (bare Si and bare Si))", "what_changes": "the strain", "here": "none"}, {"series": "dissociative adsorption, as the top layers change (reaction: PH₃(g) → PH₂* + H*; crystal: Si; face: (001)-2×1; cover of the other sites: none; site: the two atoms of one dimer)", "what_changes": "the top layers", "here": "the crystal's own, at the two atoms of one dimer (bare Si and bare Si)"}, {"series": "dissociative adsorption, as a guest atom changes (reaction: PH₃(g) → PH₂* + H*; crystal: Si; face: (001)-2×1; cover of the other sites: none; at the two atoms of one dimer (bare Si and bare Si))", "what_changes": "a guest atom", "here": "none"}], "method": {"slab": "The slab has 7 atomic layers, and was built at the bulk's r²SCAN+rVV10 lattice constants. Its lowest two layers are held, as is the underside's ending of H. The top's reconstruction and cover were chosen, and weren't tested against others. For this record DFT relaxed all but the 64 held atoms of the slab's 144 (Si₁₁₂H₃₂), in a periodic cell of 15.37 by 15.37 Å at 90° (2.36 nm²) that is 25 Å high.", "dft": "Plane-wave PAW DFT in our DFT code, with a cutoff of 510 eV (around which the plane waves fade out), the single k-point (0.25, 0.25), Gaussian smearing of 0.02 eV and a dipole correction. Each gas is one molecule in a box, at the same cutoff. Structures were converged on r²SCAN+rVV10's own forces, to 0.03 eV/Å unless a doubt says otherwise, by our optimiser, in which a learned potential only chooses the next point. Each energy is then a single point with a search for lower electronic states, magnetic ones included. The values in HSE06-D3(BJ), rev-vdW-DF2 and RPBE are such single points on r²SCAN+rVV10's structures, and not those methods' own minima or saddles. RPBE has no dispersion term, so can put a state that dispersion binds, as it does a large adsorbed molecule, far too high.", "search": "Paths were searched with the potential PET-MAD (PET-MAD-S 1.6, learned from r²SCAN without spin), with D3(BJ) added. From 2 choices of reacting atoms it relaxed 214 poses with the bonds half made, tried to climb from 24 of them to saddles, and drove the bonds from 20 other starts, and found 37 paths, repeats included. Some of those tries were on this slab with its other bare atoms of group IV capped by H, since the potential can let them catch the fragments. A saddle from there was only a first guess on the bare slab. 3 of the lowest paths were then tried in DFT. The record gives one that runs downhill from the gas if there is one, and otherwise the lowest, preferring those without side reactions. Each saddle has a negative curvature in DFT, and was followed down on both sides. A lower path, or another reaction altogether, may exist. Any barrier between the gas and the path's start wasn't searched for in DFT.", "zero_point_terms": "They are harmonic, from the vibrations of 10 atoms at and around the reacting bonds, with all the others held. Each is for r²SCAN+rVV10's own states, and needn't suit a method whose value is between others.", "warnings": "The optimiser's points go through the program's interface for dynamics, which can warn of a trajectory's energy whenever the search jumps to an unrelated structure. A real change of electronic state at a given structure shows against its single point, and is then listed as a doubt."}, "known_errors": ["This sort of step missed our check against measurements. Against 3 measured activation energies of hydrides' and HCl's sticking on Si(001) and Ge(001), with zero-point terms added and the lowest of our mechanisms for each, r²SCAN+rVV10 was off by 0.33 eV on average (98% of their mean size), and too low in each. On the same structures the error was 0.26 eV (77%) in HSE06-D3(BJ), 0.21 eV (62%) in rev-vdW-DF2, 0.19 eV (57%) in RPBE. An apparent activation energy of sticking is only a rough measure of the saddle's energy from the gas.", "In 94 random steps of this kind, a second search with two to four times the tries found a path more than 0.1 eV lower, or one with no barrier, in 6, where barriers averaged 1.0 eV. Six slower ones hadn't ended, and neither search can find a mechanism that wasn't among its routes.", "On our structures, mostly of non-metals, VASP's single points repeated 133 of r²SCAN+rVV10's barriers to 0.008 eV on average (1% of their mean size), and 159 reaction energies to 0.012 eV (1%). A finer k-mesh moved such values by under 0.01 eV on average (under 1%), and by 0.17 eV at most.", "Energies are electronic ones, extrapolated to no smearing, with no zero-point, thermal or entropy terms and no spin–orbit coupling. They hold for this slab and coverage, and the slab's size wasn't varied for this case."], "reacting_bonds": {"site_and_mechanism": "PH₂ goes to a surface Si atom and H to the other", "bonds_to_form": ["P145–Si12", "H146–Si11"], "bonds_to_break": ["P145–H146"]}, "outcome": "One saddle was found on the path.", "values": [{"quantity": "barrier", "definition": "The energy of the saddle less that of the path's start.", "eV": {"r²SCAN+rVV10": 0.71, "HSE06-D3(BJ)": 0.79, "rev-vdW-DF2": 0.69, "RPBE": 0.67}, "agreement": "The slab's 3 methods with dispersion span 0.10 eV, or 14% of r²SCAN+rVV10's value.", "zero_point_term_to_add_eV": {"r²SCAN+rVV10": -0.1}}, {"quantity": "saddle's energy from the gas", "definition": "The energy of the saddle less that of the reactants apart. It's negative where the saddle lies below the gas's level.", "eV": {"r²SCAN+rVV10": -0.59, "HSE06-D3(BJ)": -0.63, "rev-vdW-DF2": -0.45, "RPBE": -0.04}, "agreement": "The slab's 3 methods with dispersion agree on the sign, and span 0.18 eV, or 31% of r²SCAN+rVV10's value. RPBE, without dispersion, has the same sign as r²SCAN+rVV10.", "zero_point_term_to_add_eV": {"r²SCAN+rVV10": 0.0}}, {"quantity": "reverse barrier", "definition": "The energy of the saddle less that of the path's end.", "eV": {"r²SCAN+rVV10": 1.8, "HSE06-D3(BJ)": 1.79, "rev-vdW-DF2": 1.7, "RPBE": 1.7}, "agreement": "The slab's 3 methods with dispersion span 0.10 eV, or 6% of r²SCAN+rVV10's value.", "zero_point_term_to_add_eV": {"r²SCAN+rVV10": -0.06}}, {"quantity": "adsorption energy", "definition": "The energy of the path's start less that of the reactants apart. It's negative where the gas binds. In that state Si12–P145 formed already, though none of the step's bonds has parted. Only places near the reacting sites were searched.", "eV": {"r²SCAN+rVV10": -1.3, "HSE06-D3(BJ)": -1.42, "rev-vdW-DF2": -1.14, "RPBE": -0.71}, "agreement": "The slab's 3 methods with dispersion agree on the sign, and span 0.28 eV, or 22% of r²SCAN+rVV10's value. RPBE, without dispersion, has the same sign as r²SCAN+rVV10.", "zero_point_term_to_add_eV": {"r²SCAN+rVV10": 0.1}}, {"quantity": "reaction energy", "definition": "The energy of the path's end less that of the reactants apart. It's negative where the step releases energy. The product is the minimum in which this path ends, and may not be the lowest.", "eV": {"r²SCAN+rVV10": -2.39, "HSE06-D3(BJ)": -2.42, "rev-vdW-DF2": -2.14, "RPBE": -1.74}, "agreement": "The slab's 3 methods with dispersion agree on the sign, and span 0.28 eV, or 12% of r²SCAN+rVV10's value. RPBE, without dispersion, has the same sign as r²SCAN+rVV10.", "zero_point_term_to_add_eV": {"r²SCAN+rVV10": 0.06}}], "rate_constants": {"about": "log₁₀ of rates in s⁻¹ over one saddle at one site, by harmonic transition-state theory. Each takes its method's energies, and r²SCAN+rVV10's quantum vibrations of the atoms that the zero-point terms cover, with those under 50 cm⁻¹ raised to that. The spread is that of the methods with dispersion. It isn't the whole error, since tunnelling, other paths, anharmonic motion and the other atoms' entropy are left out. None is given where a barrier is too low for the theory, or from a molecule that the method binds by under 3kT. They haven't been checked against measurements, and aren't rates of growth or etching.", "tables": [{"of": "From the gas over the saddle. It's for a free site and an ideal gas at 1 Torr, and holds while adsorbed molecules mostly desorb again. None is given where they would mostly fill the site.", "rates": [{"celsius": 600, "log10_per_second": {"r²SCAN+rVV10": null, "HSE06-D3(BJ)": null, "rev-vdW-DF2": 4.6, "RPBE": 2.3}}, {"celsius": 800, "log10_per_second": {"r²SCAN+rVV10": null, "HSE06-D3(BJ)": null, "rev-vdW-DF2": 4.3, "RPBE": 2.4}}, {"celsius": 1000, "log10_per_second": {"r²SCAN+rVV10": 4.6, "HSE06-D3(BJ)": null, "rev-vdW-DF2": 4.0, "RPBE": 2.5}}]}, {"of": "From the path's start over the saddle. The molecule can desorb instead, so this doesn't rank gases by how readily they react.", "rates": [{"celsius": 400, "log10_per_second": {"r²SCAN+rVV10": 7.8, "HSE06-D3(BJ)": 7.1, "rev-vdW-DF2": 7.9, "RPBE": 8.1}, "spread_in_decades": 0.8}, {"celsius": 600, "log10_per_second": {"r²SCAN+rVV10": 8.9, "HSE06-D3(BJ)": 8.4, "rev-vdW-DF2": 9.0, "RPBE": 9.1}, "spread_in_decades": 0.6}, {"celsius": 800, "log10_per_second": {"r²SCAN+rVV10": 9.6, "HSE06-D3(BJ)": 9.2, "rev-vdW-DF2": 9.6, "RPBE": 9.7}, "spread_in_decades": 0.4}, {"celsius": 1000, "log10_per_second": {"r²SCAN+rVV10": 10.0, "HSE06-D3(BJ)": 9.7, "rev-vdW-DF2": 10.1, "RPBE": 10.2}, "spread_in_decades": 0.4}]}, {"of": "Backwards from the path's end over the saddle.", "rates": [{"celsius": 400, "log10_per_second": {"r²SCAN+rVV10": -0.3, "HSE06-D3(BJ)": -0.3, "rev-vdW-DF2": 0.4, "RPBE": 0.4}, "spread_in_decades": 0.7}, {"celsius": 600, "log10_per_second": {"r²SCAN+rVV10": 2.7, "HSE06-D3(BJ)": 2.7, "rev-vdW-DF2": 3.3, "RPBE": 3.3}, "spread_in_decades": 0.6}, {"celsius": 800, "log10_per_second": {"r²SCAN+rVV10": 4.6, "HSE06-D3(BJ)": 4.6, "rev-vdW-DF2": 5.1, "RPBE": 5.1}, "spread_in_decades": 0.5}, {"celsius": 1000, "log10_per_second": {"r²SCAN+rVV10": 5.9, "HSE06-D3(BJ)": 5.9, "rev-vdW-DF2": 6.3, "RPBE": 6.3}, "spread_in_decades": 0.4}]}]}, "notes": ["HSE06-D3(BJ)'s values are less sure, since the program warned of the surface before the step, the path's start, the saddle and the path's end (dispersion reference change)."], "states": {"about": "All of these are r²SCAN+rVV10's, unless a key names another method. An atom's number is its place in the cell, and a bonded neighbour is any atom within about 1.3 times the sum of the covalent radii, which at a saddle can be a mere contact. Energies count from the surface before the step, with any arriving gas far away. An imaginary wavenumber is from DFT's curvature along a direction that the optimiser's model gave, so its size is a lower limit. Stiff vibrations are the harmonic ones above 1300 cm⁻¹, of the atoms around the reacting bonds alone. Bader's charges are left out where their basins were doubtful, and on a slab with covalent bonds between like atoms, where their signs can mislead. Löwdin's are on another scale, and are too positive by the electrons that their orbitals miss, as their mean shows. A slab's gap and edges are those of the whole thin slab at its k-points, surface states and underside included, so they aren't the material's own. Those points omit Γ, so they can overstate even the slab's gap, and serve only to compare states. Where a molecule has no bound empty level, its LUMO is a state of its box. The dipole is the whole cell's, and is positive where its positive end is on top.", "in_order": [{"state": "the surface before the step", "is": "a minimum", "bonded_neighbours_Å": {"Si11": "Si12 2.34, Si23 2.39, Si27 2.39", "Si12": "Si24 2.33, Si28 2.33, Si11 2.34"}, "loewdin_charges_e": {"Si11": -0.12, "Si12": 0.24, "mean of all atoms": 0.04}, "gap_eV": {"r²SCAN+rVV10": 0.58, "HSE06-D3(BJ)": 0.96}, "band_edges_from_the_vacuum_eV": {"r²SCAN+rVV10": {"highest_filled": -5.34, "lowest_empty": -4.76}, "HSE06-D3(BJ)": {"highest_filled": -5.51, "lowest_empty": -4.55}}, "dipole_e_Å": -0.33}, {"state": "the arriving gas", "is": "a molecule of PH₃", "lengths_Å": {"P145–H146": 1.42}, "stiff_vibrations_per_cm": [2395, 2403, 2405], "bonded_neighbours_Å": {"P145": "H146 1.42, H147 1.42, H148 1.42", "H146": "P145 1.42"}, "loewdin_charges_e": {"P145": 0.06, "H146": 0.04, "mean of all atoms": 0.05}, "homo_lumo_gap_eV": {"r²SCAN+rVV10": 6.77, "HSE06-D3(BJ)": 6.92}}, {"state": "the path's start", "is": "a minimum", "energy_eV": -1.3, "lengths_Å": {"P145–Si12": 2.29, "H146–Si11": 4.06, "P145–H146": 1.41}, "stiff_vibrations_per_cm": [2383, 2459, 2472], "bonded_neighbours_Å": {"Si11": "Si23 2.40, Si27 2.40, Si12 2.43", "Si12": "P145 2.29, Si24 2.36, Si28 2.36, Si11 2.43", "P145": "H146 1.41, H147 1.41, H148 1.41, Si12 2.29", "H146": "P145 1.41"}, "loewdin_charges_e": {"Si11": -0.19, "Si12": 0.1, "P145": 0.47, "H146": 0.08, "mean of all atoms": 0.04}, "gap_eV": {"r²SCAN+rVV10": 0.61, "HSE06-D3(BJ)": 0.99}, "dipole_e_Å": 0.2}, {"state": "the saddle", "is": "a saddle", "energy_eV": -0.59, "lengths_Å": {"P145–Si12": 2.28, "H146–Si11": 2.04, "P145–H146": 1.58}, "angles_deg": {"H146–P145–Si12": 87, "P145–H146–Si11": 115}, "imaginary_wavenumber_per_cm": 920, "stiff_vibrations_per_cm": [1477, 2304, 2445], "bonded_neighbours_Å": {"Si11": "Si27 2.38, Si23 2.38, Si12 2.42", "Si12": "P145 2.28, Si28 2.35, Si24 2.35, Si11 2.42", "P145": "H147 1.41, H148 1.43, H146 1.58, Si12 2.28", "H146": "P145 1.58"}, "loewdin_charges_e": {"Si11": -0.13, "Si12": 0.1, "P145": 0.28, "H146": 0.06, "mean of all atoms": 0.04}, "gap_eV": {"r²SCAN+rVV10": 0.62, "HSE06-D3(BJ)": 1.0}, "dipole_e_Å": 0.07}, {"state": "the path's end", "is": "a minimum", "energy_eV": -2.39, "lengths_Å": {"P145–Si12": 2.27, "H146–Si11": 1.49, "P145–H146": 3.8}, "stiff_vibrations_per_cm": [2165, 2339, 2358], "bonded_neighbours_Å": {"Si11": "H146 1.49, Si23 2.36, Si27 2.36, Si12 2.41", "Si12": "P145 2.27, Si24 2.36, Si28 2.36, Si11 2.41", "P145": "H147 1.42, H148 1.43, Si12 2.27", "H146": "Si11 1.49"}, "loewdin_charges_e": {"Si11": 0.17, "Si12": 0.14, "P145": 0.0, "H146": -0.04, "mean of all atoms": 0.04}, "gap_eV": {"r²SCAN+rVV10": 0.64, "HSE06-D3(BJ)": 1.02}, "dipole_e_Å": -0.29}]}, "structures": {"about": "Positions in Å of the reacting groups and the atoms that hold them, with the vacuum along +z. The slab is periodic in its plane, so two bonded atoms may be printed a cell apart. The minima and saddles are r²SCAN+rVV10's.", "the path's start": "Si11 8.31 7.69 15.32; Si12 10.67 7.69 14.76; Si23 7.81 5.89 13.81; Si24 11.40 5.67 13.76; Si27 7.81 9.48 13.81; Si28 11.40 9.70 13.76; P145 11.74 7.69 16.78; H146 11.47 6.60 17.63; H147 11.49 8.79 17.62; H148 13.15 7.67 16.71", "the saddle": "Si11 8.40 7.69 15.16; Si12 10.79 7.68 14.80; Si23 7.80 5.84 13.78; Si24 11.42 5.66 13.77; Si27 7.78 9.53 13.79; Si28 11.42 9.70 13.79; P145 10.79 7.54 17.07; H146 9.24 7.27 16.97; H147 10.72 8.87 17.54; H148 11.91 7.05 17.81", "the path's end": "Si11 8.49 7.69 15.01; Si12 10.89 7.69 14.99; Si23 7.80 5.80 13.76; Si24 11.41 5.72 13.79; Si27 7.80 9.57 13.76; Si28 11.41 9.66 13.79; P145 11.64 7.54 17.12; H146 7.92 7.69 16.38; H147 11.53 8.94 17.36; H148 13.01 7.63 16.74"}, "run_times": ["relaxations with the learned potential PET-MAD and D3(BJ) (144 atoms): 34 s on 8 vCPUs (AMD EPYC).", "r²SCAN+rVV10 relaxation in our DFT code, with the learned potential PET-MAD choosing the steps, 6 runs (144 to 148 atoms): 44 to 144 s each on 16 vCPUs (AMD EPYC).", "r²SCAN+rVV10 single point in our DFT code, with a search for lower electronic states, 9 runs (144 to 148 atoms): 110 to 157 s each on 16 vCPUs (AMD EPYC).", "search for the step's paths with the learned potential PET-MAD and D3(BJ), 2 runs (148 to 162 atoms): 2,762 to 3,437 s each on 16 vCPUs (AMD EPYC, Intel Xeon).", "r²SCAN+rVV10 relaxation of a molecule in our DFT code, with the learned potential PET-MAD choosing the steps, 2 runs (4 atoms): 12 to 22 s each on 8 vCPUs (AMD EPYC).", "r²SCAN+rVV10 single point of a molecule in our DFT code, with a search for lower electronic states (4 atoms): 16 s on 8 vCPUs (AMD EPYC).", "r²SCAN+rVV10 search for saddles and their ends in our DFT code, with the learned potential PET-MAD choosing the steps (148 atoms): 939 s on 16 vCPUs (AMD EPYC).", "rev-vdW-DF2 single point of a molecule in our DFT code, with a search for lower electronic states (4 atoms): 9 s on 8 vCPUs (AMD EPYC).", "RPBE single point of a molecule in our DFT code, with a search for lower electronic states (4 atoms): 6 s on 8 vCPUs (AMD EPYC).", "HSE06-D3(BJ) single point of a molecule in our DFT code, with a search for lower electronic states (4 atoms): 10 s on 8 vCPUs (AMD EPYC).", "rev-vdW-DF2 single point in our DFT code, with a search for lower electronic states (144 atoms): 54 s on 16 vCPUs (AMD EPYC).", "RPBE single point in our DFT code, with a search for lower electronic states (144 atoms): 43 s on 16 vCPUs (AMD EPYC).", "HSE06-D3(BJ) single point in our DFT code, with a search for lower electronic states (144 atoms): 22 s on one H200.", "rev-vdW-DF2 single points on 3 structures in our DFT code, with a search for lower electronic states (148 atoms): 218 s on 16 vCPUs (AMD EPYC).", "RPBE single points on 3 structures in our DFT code, with a search for lower electronic states (148 atoms): 139 s on 16 vCPUs (AMD EPYC).", "HSE06-D3(BJ) single points on 3 structures in our DFT code, with a search for lower electronic states (148 atoms): 58 s on one H200.", "r²SCAN+rVV10 force constants by finite differences in our DFT code, 4 runs (144 to 148 atoms): 332 to 580 s each on 16 vCPUs (AMD EPYC).", "r²SCAN+rVV10 force constants by finite differences in our DFT code (4 atoms): 36 s on 8 vCPUs (AMD EPYC)."]}